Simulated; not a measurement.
{"formula": "Ca3In2As4", "space_group": "Pnnm", "property": "infrared spectrum", "method": {"name": "r²SCAN+rVV10, from the harmonic vibrations at Γ and the Born charges, with the response to a field in r²SCAN", "program": "dft", "known_error": "In our tests of r²SCAN on 200 measured infrared and Raman lines of 41 crystals, half of the frequencies were within 1.6% and nine in ten within 7%, soft ones worst, but no intensity was compared with a measurement."}, "notes": ["By symmetry, the optical modes are 8Ag + 8B1g + 4B2g + 4B3g, seen in Raman spectra alone; 4B1u + 9B2u + 9B3u, seen in infrared spectra alone; and 5Au, seen in neither.", "Only a few kinds of bond are examined in naming a mode's motion, so it may also stretch others.", "The lines are at their harmonic, transverse frequencies. Stability away from Γ wasn't calculated. Intensities are areas, averaged over directions and for a mole of the formula as it's written. A relative one has the largest as 100, and is null where symmetry forbids the line. Brackets give the direction of the field that is absorbed. Only the main shares of the kinetic energy are given."], "caution": "The crystal's structure or ground state is in some doubt; see the notes after the results.", "structure": {"cell": {"a": 6.606, "b": 16.095, "c": 4.314}, "sites": [["Ca", "2a", 0, 0, 0], ["Ca", "4g", 0.2779, 0.1954, 0], ["In", "4g", 0.14, 0.4117, 0], ["As", "4g", 0.2289, 0.827, 0], ["As", "4g", 0.2576, 0.5708, 0]], "relaxed_in": "r²SCAN+rVV10", "starting_structure": "a calculated one from the Materials Project"}, "values": {"infrared_active_lines": 22, "strongest_line_cm-1": 192, "its_intensity_km_per_mol": 611, "total_intensity_km_per_mol": 3114, "highest_polar_longitudinal_frequency_cm-1": 260, "lines": [{"frequency_cm-1": 36, "symmetry": "B2u (∥ b)", "relative_intensity": 0, "raman_active": false, "kinetic_energy": "As 48%, In 44%"}, {"frequency_cm-1": 56, "symmetry": "B2g", "relative_intensity": null, "raman_active": true, "kinetic_energy": "In 59%, As 32%"}, {"frequency_cm-1": 57, "symmetry": "Au", "relative_intensity": null, "raman_active": false, "kinetic_energy": "In 54%, As 37%"}, {"frequency_cm-1": 66, "symmetry": "Ag", "relative_intensity": null, "raman_active": true, "kinetic_energy": "Ca 48%, As 35%, In 17%"}, {"frequency_cm-1": 68, "symmetry": "B3g", "relative_intensity": null, "raman_active": true, "kinetic_energy": "In 73%, As 26%"}, {"frequency_cm-1": 72, "symmetry": "B3u (∥ a)", "relative_intensity": 4, "raman_active": false, "kinetic_energy": "In 34%, Ca 34%, As 32%"}, {"frequency_cm-1": 74, "symmetry": "Ag", "relative_intensity": null, "raman_active": true, "kinetic_energy": "As 49%, In 42%"}, {"frequency_cm-1": 83, "symmetry": "B1g", "relative_intensity": null, "raman_active": true, "kinetic_energy": "As 68%, In 32%"}, {"frequency_cm-1": 84, "symmetry": "B3u (∥ a)", "relative_intensity": 31, "raman_active": false, "kinetic_energy": "Ca 56%, In 27%, As 17%"}, {"frequency_cm-1": 90, "symmetry": "B1g", "relative_intensity": null, "raman_active": true, "kinetic_energy": "In 48%, As 30%, Ca 22%"}, {"frequency_cm-1": 92, "symmetry": "Au", "relative_intensity": null, "raman_active": false, "kinetic_energy": "As 56%, Ca 26%, In 18%"}, {"frequency_cm-1": 95, "symmetry": "Ag", "relative_intensity": null, "raman_active": true, "kinetic_energy": "Ca 48%, As 44%"}, {"frequency_cm-1": 97, "symmetry": "B2u (∥ b)", "relative_intensity": 5, "raman_active": false, "kinetic_energy": "As 75%, In 16%"}, {"frequency_cm-1": 100, "symmetry": "B3u (∥ a)", "relative_intensity": 14, "raman_active": false, "kinetic_energy": "As 82%, In 16%"}, {"frequency_cm-1": 102, "symmetry": "B1g", "relative_intensity": null, "raman_active": true, "kinetic_energy": "As 59%, In 32%"}, {"frequency_cm-1": 103, "symmetry": "B1u (∥ c)", "relative_intensity": 2, "raman_active": false, "kinetic_energy": "As 47%, In 37%, Ca 16%"}, {"frequency_cm-1": 109, "symmetry": "Ag", "relative_intensity": null, "raman_active": true, "kinetic_energy": "In 59%, As 38%"}, {"frequency_cm-1": 111, "symmetry": "B2g", "relative_intensity": null, "raman_active": true, "kinetic_energy": "As 53%, Ca 31%, In 15%"}, {"frequency_cm-1": 112, "symmetry": "B2u (∥ b)", "relative_intensity": 1, "raman_active": false, "kinetic_energy": "Ca 86%"}, {"frequency_cm-1": 112, "symmetry": "B3g", "relative_intensity": null, "raman_active": true, "kinetic_energy": "As 63%, Ca 34%"}, {"frequency_cm-1": 123, "symmetry": "B1g", "relative_intensity": null, "raman_active": true, "kinetic_energy": "Ca 75%, In 16%"}, {"frequency_cm-1": 128, "symmetry": "B3u (∥ a)", "relative_intensity": 5, "raman_active": false, "kinetic_energy": "Ca 59%, As 34%"}, {"frequency_cm-1": 144, "symmetry": "B2u (∥ b)", "relative_intensity": 14, "raman_active": false, "kinetic_energy": "Ca 76%"}, {"frequency_cm-1": 148, "symmetry": "B3u (∥ a)", "relative_intensity": 42, "raman_active": false, "kinetic_energy": "Ca 75%, As 21%"}, {"frequency_cm-1": 149, "symmetry": "B1g", "relative_intensity": null, "raman_active": true, "kinetic_energy": "As 65%, Ca 24%"}, {"frequency_cm-1": 156, "symmetry": "B1u (∥ c)", "relative_intensity": 0, "raman_active": false, "kinetic_energy": "Ca 60%, As 28%"}, {"frequency_cm-1": 165, "symmetry": "Au", "relative_intensity": null, "raman_active": false, "kinetic_energy": "Ca 64%, As 23%"}, {"frequency_cm-1": 167, "symmetry": "B2u (∥ b)", "relative_intensity": 6, "raman_active": false, "kinetic_energy": "As 77%, Ca 22%"}, {"frequency_cm-1": 168, "symmetry": "B2g", "relative_intensity": null, "raman_active": true, "kinetic_energy": "As 62%, Ca 20%, In 18%", "motion": "stretches In–As"}, {"frequency_cm-1": 171, "symmetry": "Ag", "relative_intensity": null, "raman_active": true, "kinetic_energy": "As 64%, Ca 31%"}, {"frequency_cm-1": 174, "symmetry": "B3g", "relative_intensity": null, "raman_active": true, "kinetic_energy": "As 61%, Ca 26%", "motion": "stretches In–As"}, {"frequency_cm-1": 178, "symmetry": "B2u (∥ b)", "relative_intensity": 37, "raman_active": false, "kinetic_energy": "In 42%, As 35%, Ca 23%", "motion": "stretches In–As"}, {"frequency_cm-1": 181, "symmetry": "Ag", "relative_intensity": null, "raman_active": true, "kinetic_energy": "As 63%, In 24%", "motion": "stretches In–As"}, {"frequency_cm-1": 184, "symmetry": "B3u (∥ a)", "relative_intensity": 1, "raman_active": false, "kinetic_energy": "As 58%, Ca 24%, In 18%", "motion": "stretches In–As"}, {"frequency_cm-1": 190, "symmetry": "Au", "relative_intensity": null, "raman_active": false, "kinetic_energy": "As 57%, Ca 28%, In 15%", "motion": "stretches In–As"}, {"frequency_cm-1": 192, "symmetry": "B1u (∥ c)", "relative_intensity": 100, "raman_active": false, "kinetic_energy": "As 53%, Ca 32%, In 15%", "motion": "stretches In–As"}, {"frequency_cm-1": 194, "symmetry": "B1g", "relative_intensity": null, "raman_active": true, "kinetic_energy": "As 79%, In 18%", "motion": "stretches In–As"}, {"frequency_cm-1": 194, "symmetry": "B3g", "relative_intensity": null, "raman_active": true, "kinetic_energy": "As 51%, Ca 38%", "motion": "stretches In–As"}, {"frequency_cm-1": 196, "symmetry": "B2g", "relative_intensity": null, "raman_active": true, "kinetic_energy": "As 52%, Ca 40%", "motion": "stretches In–As"}, {"frequency_cm-1": 199, "symmetry": "B2u (∥ b)", "relative_intensity": 72, "raman_active": false, "kinetic_energy": "Ca 48%, As 36%, In 16%", "motion": "stretches In–As"}, {"frequency_cm-1": 201, "symmetry": "Ag", "relative_intensity": null, "raman_active": true, "kinetic_energy": "As 58%, Ca 22%, In 20%", "motion": "stretches In–As"}, {"frequency_cm-1": 201, "symmetry": "B3u (∥ a)", "relative_intensity": 25, "raman_active": false, "kinetic_energy": "As 58%, In 39%", "motion": "stretches In–As"}, {"frequency_cm-1": 206, "symmetry": "B2u (∥ b)", "relative_intensity": 52, "raman_active": false, "kinetic_energy": "As 46%, Ca 29%, In 26%", "motion": "stretches In–As"}, {"frequency_cm-1": 212, "symmetry": "B1g", "relative_intensity": null, "raman_active": true, "kinetic_energy": "As 59%, In 39%", "motion": "stretches In–As"}, {"frequency_cm-1": 219, "symmetry": "Ag", "relative_intensity": null, "raman_active": true, "kinetic_energy": "As 49%, In 26%, Ca 25%", "motion": "stretches In–As"}, {"frequency_cm-1": 225, "symmetry": "B3u (∥ a)", "relative_intensity": 2, "raman_active": false, "kinetic_energy": "Ca 75%, As 16%"}, {"frequency_cm-1": 226, "symmetry": "B1u (∥ c)", "relative_intensity": 74, "raman_active": false, "kinetic_energy": "Ca 73%, As 27%"}, {"frequency_cm-1": 226, "symmetry": "Au", "relative_intensity": null, "raman_active": false, "kinetic_energy": "Ca 72%, As 27%"}, {"frequency_cm-1": 246, "symmetry": "B2u (∥ b)", "relative_intensity": 0, "raman_active": false, "kinetic_energy": "Ca 80%"}, {"frequency_cm-1": 247, "symmetry": "B1g", "relative_intensity": null, "raman_active": true, "kinetic_energy": "Ca 66%, As 31%"}, {"frequency_cm-1": 248, "symmetry": "B3u (∥ a)", "relative_intensity": 22, "raman_active": false, "kinetic_energy": "Ca 53%, As 36%"}]}, "ground_state": {"method": "r²SCAN+rVV10", "program": "dft", "energy_above_hull_meV_per_atom": 0, "magnetic_order": "none"}, "notes_on_the_results": {"notes": ["The Born charges, as means over directions and each element's atoms, are 2.41 for Ca, 2.46 for In and −3.04 for As. A line's dipole needn't follow from the mean Born charges, since their principal values run from 1.66 to 3.16 for Ca.", "The remaining notes are on the crystal's structure and ground state.", "Learned potentials relaxed some other structures of this formula and put them higher, and DFT didn't calculate them, so one may still be lower.", "At its size, the gap in r²SCAN+rVV10 is typically 20 to 40% too narrow, by our tests, and can be under half the real one."]}, "run_times": {"this_property": ["r²SCAN+rVV10 finite-difference Γ-point phonons with their ground state (18 atoms, 84 k-points): 4.2 min on 16 vCPUs (AMD EPYC).", "r²SCAN DFPT permittivity and Born charges with their ground state (18 atoms, 84 k-points, further k-points of its own for the field's response): 2.5 min on 16 vCPUs (AMD EPYC).", "Together these used 1.8 vCPU-hours."]}}